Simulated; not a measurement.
{"formula": "Cs2MnVBr6", "space_group": "Fm-3m", "property": "band gap", "method": {"name": "HSE06, without phonons or spin–orbit coupling", "program": "dft", "known_error": "In our tests on 44 magnetic insulators of 3d metals, HSE06 missed the measured gap, mostly an edge of absorption, by 0.7 eV on average, and was usually too wide."}, "notes": ["Excitations within a partly filled d shell can absorb light far below this gap.", "The remaining notes are on the crystal's structure and ground state.", "r²SCAN+U+rVV10 can choose the wrong magnetic order, or give one to a crystal that really has none."], "structure": {"cell": {"a": 10.689}, "sites": [["Cs", "8c", 0.25, 0.25, 0.25], ["Mn", "4a", 0, 0, 0], ["V", "4b", 0.5, 0.5, 0.5], ["Br", "24e", 0.2509, 0, 0]], "relaxed_in": "r²SCAN+U+rVV10 (U = 1.7 eV on Mn and 1 eV on V)", "starting_structure": "a calculated one from the Alexandria database"}, "values": {"band_gap_eV": 3.07, "gap_type": "direct", "valence_top_at": "X", "conduction_bottom_at": "X", "least_direct_gap_eV": 3.07, "sizes_of_the_largest_moments_within_atomic_spheres_μB": {"Mn": 4.55, "V": 2.65}}, "ground_state": {"method": "r²SCAN+U+rVV10", "program": "dft", "energy_above_hull_meV_per_atom": 47, "band_gap_eV": 2.15, "magnetic_order": "ferromagnetic"}, "notes_on_the_results": {"notes": ["Both edges belong to the majority spin."]}, "run_times": {"this_property": ["HSE06 single point with band energies (10 atoms, 3×3×3 k-mesh, bands at 3 k-points, spin-polarised): 29 s on 16 vCPUs (Intel Xeon)."]}}